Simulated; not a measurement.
{"formula": "C10H8O4N6", "space_group": "P-1", "property": "Bader charges", "method": {"name": "r²SCAN+rVV10, with Bader's analysis of the density", "program": "our DFT code", "known_error": "In our tests on over 100 crystals, our DFT code's and VASP's mean charges of an element differed by 0.01 e in the median, and by about 0.3 e at most, in perchlorates, where our DFT code's match a calculation with all the electrons."}, "notes": ["Sites are numbered by element in the order of the structure's list, and are given only where an element's atoms differ by 0.05 e or more.", "A Bader charge is not an oxidation state: in a salt it's usually smaller, and in an alloy it also counts how the atoms share the space.", "Our own script averages the atoms' charges, and gives any maximum of the density on a bond between two like atoms of a non-metal or metalloid to those atoms.", "The remaining notes are on the crystal's structure and ground state.", "In a crystal of molecules, the gap in r²SCAN+rVV10 was typically 35 to 45% narrower than by G₀W₀ in our tests."], "structure": {"cell": {"a": 5.352, "b": 5.467, "c": 10.422, "alpha": 101.57, "beta": 105.33, "gamma": 97.38}, "sites": [["C", "2i", 0.0773, 0.3599, 0.0977], ["C", "2i", 0.1131, 0.4894, 0.895], ["C", "2i", 0.1097, 0.3446, 0.6657], ["C", "2i", 0.1892, 0.3504, 0.9906], ["C", "2i", 0.2707, 0.3767, 0.5717], ["H", "2i", 0.1733, 0.2492, 0.4712], ["H", "2i", 0.2956, 0.5741, 0.5636], ["H", "2i", 0.3376, 0.2367, 0.9808], ["H", "2i", 0.4664, 0.3365, 0.6136], ["O", "2i", 0.1051, 0.7862, 0.3618], ["O", "2i", 0.2405, 0.4913, 0.7957], ["N", "2i", 0.1422, 0.2268, 0.2003], ["N", "2i", 0.3145, 0.0994, 0.1971], ["N", "2i", 0.4685, 0.9751, 0.206]], "relaxed_in": "r²SCAN+rVV10", "starting_structure": "a measured one from the Crystallography Open Database"}, "values": {"mean_charges_e": {"C": 0.51, "H": 0.09, "O": -1.2, "N": -0.16}, "charges_of_unlike_sites_e": {"C1": 0.43, "C2": 0.53, "C3": 1.59, "C4": 0.03, "C5": -0.04, "O1": -1.24, "O2": -1.17, "N1": -0.44, "N2": -0.16, "N3": 0.12}, "mean_basin_volumes_Å3": {"C": 8.4, "H": 6.1, "O": 15.4, "N": 13.9}}, "ground_state": {"method": "r²SCAN+rVV10", "program": "our DFT code", "energy_above_hull_meV_per_atom": 372, "magnetic_order": "none"}, "run_times": {"this_property": ["Our DFT code, r²SCAN+rVV10 single point with Bader charges (28 atoms, 144 k-points): 15 s on 16 vCPUs (AMD EPYC)."]}}